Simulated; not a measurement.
{"formula": "Sr3GeO", "space_group": "Pnma", "property": "point defect", "of": {"defect": "As on Ge's site"}, "method": {"name": "HSE06 supercell at one k-point, with the atoms held where r²SCAN+rVV10 left them after a search in PBEsol, and corrected for its size", "program": "VASP 6.6.1, with our DFT code for the band gap and the permittivities, and pydefect 0.10.1 for the correction", "known_error": "Twenty donors' levels were 0.13 eV from measured ones on average, but the eight deeper than 0.1 eV were 0.3 off and the worst 1.2."}, "notes": ["Charges from +1 to −1 were calculated, in a supercell of 60 atoms whose images lie 10.1 Å apart. There, at one mean-value k-point, away from Γ, VASP relaxed eight defect structures with PBEsol, and then, with r²SCAN+rVV10, the best at each charge that the defect held. A relaxation stops, often at its first step in the second functional, once it is predicted to gain under 4 meV more in the first or 8 meV in the second, and that gain is counted. One that runs out of steps may have up to 50 meV left. The size correction (after Kumagai and Oba) uses a static permittivity of 25 to 28 by axis.", "Only the nearest neighbours are listed, so longer bonds may be left out.", "A shallow level's depth isn't the hybrid's own, since the model takes its mass and permittivity from the study in r²SCAN."], "caution": "Some of these results are doubtful; see the notes after them.", "structure": {"cell": {"a": 7.109, "b": 10.06, "c": 7.109}, "sites": [["Sr", "4c", 0.0073, 0.25, 0.0575], ["Sr", "8d", 0.2234, 0.0298, 0.7231], ["Ge", "4c", 0.4804, 0.25, -0.0045], ["O", "4a", 0, 0, 0]], "relaxed_in": "r²SCAN+rVV10", "starting_structure": "a measured one from the Crystallography Open Database"}, "values": {"host_band_gap_eV": 0.73, "stable_charges": [1, 0], "transition_levels": [{"charges": "+1/0", "above_valence_band_eV": 0.73, "below_conduction_band_eV": 0.0, "kind": "shallow donor"}]}, "ground_state": {"method": "r²SCAN+rVV10", "program": "our DFT code", "energy_above_hull_meV_per_atom": 0, "magnetic_order": "none"}, "notes_on_the_results": {"notes": ["VASP then ran HSE06 on two of the defect's structures and on the perfect cell, with the atoms held. Those are the states that were stable in r²SCAN or might become so, and the hybrid hasn't tested any other charge. The valence-band top is the perfect cell's highest level, moved by r²SCAN's step from its k-point to the true top, and the gap of 0.7 eV is HSE06's by our DFT code.", "As the Fermi level rises through the gap, the defect's charge goes from +1 to 0. (+1/0) is shallow: no deeper state of its electron was found, and a hydrogen-like model with a calculated band mass of 0.23 free-electron masses binds it by under 0.01 eV. No negative state was found to be stable in the gap.", "Counting from the valence-band top, the study from r²SCAN+rVV10's energies, in the same gap, has (+1/0) shallow, under 0.01 eV from the conduction-band bottom by a hydrogen-like model.", "At a charge of +1, it has 9 Sr at 3.21 to 3.89 Å, where Ge had 9 Sr at 3.18 to 3.77 Å.", "In HSE06 some of the charge is in a band at a charge of 0, so that state is left out.", "At a charge of −1 the extra electrons spread widely from each of the search's usual starting structures that settled in PBEsol, whose conduction band lies too low. So four distorted starting structures were relaxed again at a k-point where that band lies 0.41 eV higher. None gave a settled structure with those electrons localised in the gap. A DX centre isn't ruled out.", "These further numbers aren't settled. A state at a charge of 0 isn't counted, since some of the charge is in a band. If it is counted, then by HSE06's own states, at +1 and 0, (+1/0) lies 0.18 eV inside the conduction band. The energy of so spread an electron depends on the cell. At its one k-point, the perfect crystal's lowest empty level lies 0.37 eV above the conduction-band bottom, and the electron gains up to 0.09 eV by exchange with itself.", "The remaining notes are on the crystal's structure and ground state.", "At its size, the gap in r²SCAN+rVV10 is typically 20 to 40% too narrow, by our tests, and can be under half the real one."]}, "run_times": {"this_property": ["Our DFT code, r²SCAN single point, 2 runs (20 atoms): 15 s (24 k-points) and 24 s (72 k-points) on 4 vCPUs (AMD EPYC).", "Our DFT code, r²SCAN single point with band energies (20 atoms, 54 k-points, bands at 74 k-points): 22 s on 16 vCPUs (AMD EPYC).", "Our DFT code, r²SCAN single point with band energies, 2 runs (20 atoms): 18 s (32 k-points, bands at 4 k-points) and 21 s (54 k-points, bands at 5 k-points) on 4 vCPUs (AMD EPYC).", "Our DFT code, HSE06 single point (20 atoms, 32 k-points): 92 s on 32 vCPUs (AMD EPYC).", "Our DFT code, r²SCAN DFPT Γ-point phonons, permittivity and Born charges with their ground state (20 atoms, 72 k-points): 42 min on 16 vCPUs (AMD EPYC).", "Our DFT code, r²SCAN DFPT permittivity and Born charges with their ground state (20 atoms, 294 k-points, further k-points of its own for the field's response): 8.3 min on 16 vCPUs (AMD EPYC).", "pydefect, finite-size charge corrections, 8 runs: 2 to 3 s each on 4 vCPUs (AMD EPYC), summing to 22 s.", "Its runs, timed or not, include those on the perfect crystal, and the semilocal search for the defect's structures."]}}